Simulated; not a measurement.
{"formula": "Ba2P2TeO9", "space_group": "P-1", "property": "dielectric response", "method": {"name": "r²SCAN perturbation theory, at 0 K", "program": "dft", "known_error": "In our tests against measurements, in r²SCAN, electronic permittivities of main-group and closed-shell compounds were typically 4% too high (65 crystals), and static ones under 20 were 4% off (85, mostly measured at room temperature)."}, "notes": ["The indices and the reflectance, at normal incidence, hold well below the gap and above the vibrations, and the polarisability is by Clausius and Mossotti's relation. A single permittivity is a mean over directions, and the single index and the reflectance follow from the mean electronic permittivity. The principal indices are listed lowest first, and the birefringence is their spread.", "Tensors have x along a and y in the plane of a and b, and a Born tensor is that of the atom at its site's listed position, with a row for each direction of the field. An element's sites are numbered in the structure's order.", "The listed frequencies are harmonic, at Γ and transverse, with each degenerate set given once. Stability away from Γ wasn't calculated.", "The values leave out spin–orbit coupling.", "The remaining notes are on the crystal's structure and ground state.", "The gap in r²SCAN is typically 20 to 30% too narrow, by our tests."], "values": {"static_permittivity": 11.8, "electronic_permittivity": 3.09, "ionic_permittivity": 8.69, "refractive_index": 1.76, "principal_refractive_indices": [1.684, 1.791, 1.799], "birefringence": 0.114, "reflectance_below_the_gap": 0.076, "electronic_polarisability_Å3_per_formula_unit": 21.1, "static_permittivity_tensor": [[8.89, 0.16, 1.96], [0.16, 13.5, -1.8], [1.96, -1.8, 12.9]], "electronic_permittivity_tensor": [[2.94, 0.03, 0.17], [0.03, 3.22, 0], [0.17, 0, 3.11]], "born_charges_e": [{"site": "Ba1", "mean": 2.81, "tensor": [[2.89, -0.1, -0.13], [-0.1, 2.82, -0.12], [-0.06, -0.15, 2.71]]}, {"site": "Ba2", "mean": 2.74, "tensor": [[2.65, 0.02, -0.02], [0.03, 2.53, 0.19], [-0.25, 0.22, 3.04]]}, {"site": "P1", "mean": 3.53, "tensor": [[3.8, -0.07, 0.43], [-0.64, 3.08, -0.26], [0.57, 0.25, 3.7]]}, {"site": "P2", "mean": 3.63, "tensor": [[3.26, 0.14, -0.07], [0.05, 4.69, -0.16], [0.9, 0.1, 2.95]]}, {"site": "Te", "mean": 4.29, "tensor": [[3.03, 0.27, 1.3], [0.67, 5.33, -0.4], [1.16, -0.56, 4.5]]}, {"site": "O1", "mean": -1.84, "tensor": [[-1.94, 0.53, -0.08], [0.51, -2.28, -0.19], [-0.17, -0.15, -1.29]]}, {"site": "O2", "mean": -1.72, "tensor": [[-1.79, -0.5, 0.03], [-0.35, -1.99, 0.14], [0.02, 0.04, -1.38]]}, {"site": "O3", "mean": -1.66, "tensor": [[-1.87, -0.03, 0.43], [0.07, -1.36, 0.03], [0.15, -0.01, -1.76]]}, {"site": "O4", "mean": -2.04, "tensor": [[-1.94, 0.24, -1.22], [0.15, -1.33, 0.92], [-1.05, 0.72, -2.85]]}, {"site": "O5", "mean": -1.87, "tensor": [[-1.73, 0.02, 0.09], [0.09, -1.43, 0.07], [0.31, -0.13, -2.43]]}, {"site": "O6", "mean": -1.88, "tensor": [[-1.46, 0.06, -0.31], [0.11, -1.75, 0.04], [-0.38, 0.02, -2.45]]}, {"site": "O7", "mean": -1.77, "tensor": [[-1.91, -0.47, -0.05], [-1.04, -1.96, -0.46], [-0.41, -0.55, -1.45]]}, {"site": "O8", "mean": -2.13, "tensor": [[-1.48, 0.64, -0.33], [1.07, -2.99, 0.96], [-0.76, 0.92, -1.92]]}, {"site": "O9", "mean": -2.08, "tensor": [[-1.52, -0.74, -0.09], [-0.62, -3.35, -0.75], [-0.03, -0.72, -1.38]]}], "infrared_active_frequencies_cm-1": [58, 74, 84, 96, 102, 109, 124, 139, 147, 153, 163, 176, 185, 197, 210, 231, 265, 281, 336, 388, 407, 417, 442, 462, 527, 528, 548, 567, 588, 607, 638, 816, 881, 949, 972, 1036, 1067, 1094, 1140], "permittivity_that_each_adds": [1.09, 0.17, 0.08, 0.22, 0.46, 0.56, 0.67, 0.13, 0.64, 0.22, 1.29, 0.3, 0.14, 0.23, 0.45, 0.18, 0.44, 0.12, 0.12, 0.13, 0.01, 0.15, 0.05, 0.01, 0.07, 0.03, 0.05, 0.01, 0.07, 0.02, 0.09, 0.16, 0.07, 0.06, 0.03, 0.06, 0.05, 0.04, 0.04], "other_optical_frequencies_cm-1": [67, 75, 77, 85, 89, 97, 111, 115, 130, 148, 157, 159, 166, 182, 183, 192, 209, 218, 256, 268, 273, 286, 383, 399, 427, 453, 501, 532, 550, 555, 568, 603, 608, 656, 836, 865, 943, 970, 1058, 1062, 1097, 1164], "highest_polar_longitudinal_frequency_cm-1": 1173}, "structure": {"cell": {"a": 6.955, "b": 7.407, "c": 8.934, "alpha": 76.84, "beta": 80.1, "gamma": 75.66}, "sites": [["Ba", "2i", 0.1027, 0.3834, 0.2434], ["Ba", "2i", 0.3673, 0.8052, 0.4173], ["P", "2i", 0.1381, 0.1213, 0.6463], ["P", "2i", 0.3775, 0.5193, 0.8172], ["Te", "2i", 0.3525, 0.8883, 0.9555], ["O", "2i", 0.0366, 0.7083, 0.3494], ["O", "2i", 0.0687, 0.9352, 0.6745], ["O", "2i", 0.199, 0.5261, 0.94], ["O", "2i", 0.2767, 0.1104, 0.7763], ["O", "2i", 0.2799, 0.149, 0.4942], ["O", "2i", 0.3302, 0.5211, 0.6568], ["O", "2i", 0.3792, 0.0726, 0.0998], ["O", "2i", 0.4476, 0.6544, 0.1439], ["O", "2i", 0.4688, 0.6999, 0.8051]], "relaxed_in": "r²SCAN", "starting_structure": "a calculated one from the Materials Project"}, "ground_state": {"method": "r²SCAN", "program": "dft", "energy_above_hull_meV_per_atom": 0, "magnetic_order": "none"}, "notes_on_the_results": {"notes": ["Of the 8.69 that the ions add to the mean permittivity, 1.29 comes from the vibration at 163 cm⁻¹ (kinetic energy 63% O, 16% Te, 11% Ba and 10% P) and 1.09 from that at 58 cm⁻¹ (44% O, 41% Ba and 11% Te). The polar vibrations' mean frequency, weighted by what each adds and taken over inverse squares, is 114 cm⁻¹.", "The lowest optical vibration's kinetic energy is 44% O, 41% Ba and 11% Te, and the highest one's 56% O and 44% P.", "The structure's symmetry forbids piezoelectricity."]}, "run_times": {"this_property": ["r²SCAN DFPT Γ-point phonons, permittivity and Born charges with their ground state (28 atoms, 24 k-points, further k-points of its own for the field's response): 83 s on 16 vCPUs (AMD EPYC)."]}}